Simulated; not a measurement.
{"formula": "CoGa2Al6", "space_group": "P-62m", "property": "electric field gradients and quadrupole couplings", "method": {"name": "r²SCAN", "program": "dft", "known_error": "In our tests on 74 crystals, 83 quadrupole couplings of various elements lay typically 10% from the measured ones, and within 25% four times in five, though small ones can be far off."}, "notes": ["The gradients are for atoms at rest. Vzz is the tensor's principal value of largest size. A coupling is the size of eQVzz/h, for the isotope's tabulated quadrupole moment Q (Stone, IAEA, INDC(NDS)-0833, 2021). A site's number counts its element's sites in the structure's order.", "The remaining notes are on the crystal's structure and ground state.", "r²SCAN puts the magnetic metals Cr, Fe and Co too low in energy beside many of their compounds, so one that has been made can seem unstable, most of all where that element is among its competing phases."], "caution": "Some of these results are doubtful; see the notes after them.", "values": {"sites": {"Co": {"Vzz_1e21_V_per_m2": 2.77, "asymmetry": 0.0, "isotope": "59Co", "quadrupole_coupling_size_MHz": 28.2, "highest_NQR_line_MHz": 6.03}, "Ga": {"Vzz_1e21_V_per_m2": 6.7, "asymmetry": 0.0, "isotope": "69Ga", "quadrupole_coupling_size_MHz": 27.7, "highest_NQR_line_MHz": 13.9}, "Al1": {"Vzz_1e21_V_per_m2": -2.88, "asymmetry": 0.06, "Vzz_axis": "at right angles to c (towards a neighbouring Co)", "isotope": "27Al", "quadrupole_coupling_size_MHz": 10.2, "highest_NQR_line_MHz": 3.07}, "Al2": {"Vzz_1e21_V_per_m2": -0.81, "asymmetry": 0.44, "Vzz_axis": "along c", "isotope": "27Al", "quadrupole_coupling_size_MHz": 2.88, "highest_NQR_line_MHz": 0.833}}}, "structure": {"cell": {"a": 6.789, "c": 3.526}, "sites": [["Co", "1a", 0, 0, 0], ["Ga", "2d", "1/3", "2/3", 0.5], ["Al", "3f", 0.3628, 0, 0], ["Al", "3g", 0.755, 0, 0.5]], "relaxed_in": "r²SCAN", "starting_structure": "a calculated one from the Alexandria database"}, "ground_state": {"method": "r²SCAN", "program": "dft", "energy_above_hull_meV_per_atom": 54, "magnetic_order": "none"}, "notes_on_the_results": {"notes": ["By Löwdin's projections, Al1's p orbital along the axis of Vzz holds 0.73 electrons, and the two across it 0.58 each on average; Al2's p orbital along the axis of Vzz holds 0.73 electrons, and the two across it 0.67 each on average. These counts move charge from anions to cations, so they compare only between sites with like neighbours, and to about 0.03 electron. In our tests an imbalance of under 0.2 electron followed the gradient poorly.", "At Co and Ga, a coarser mesh of k-points may change the gradient by up to a quarter, or by 0.04 × 10²¹ V/m² where it is small."]}, "run_times": {"this_property": ["r²SCAN single point with electric field gradients (9 atoms, 3,312 k-points): 14 s on 16 vCPUs (AMD EPYC).", "r²SCAN single point with electric field gradients (9 atoms, 1,800 k-points): 30 s on 4 vCPUs (AMD EPYC).", "r²SCAN single point (9 atoms, 896 k-points): 23 s on 4 vCPUs (AMD EPYC).", "Together these used 7.3 vCPU-minutes."]}}